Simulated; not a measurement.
{"material": "Ni(111) on TiSi₂(001) (C49 structure)", "family": "metal films on ceramics with which they would react", "design": {"metal": "Ni(111)", "substrate": "C49-TiSi2(001)"}, "interface": "Ni(111) on TiSi₂(001) (C49 structure)", "metal_structure": "fcc", "model": "A clean film on a clean face, at 0 K. It is strained to a common cell with at least six of its atoms to a layer, and never to a smaller one or a multiple of that, even where the two lattices match, so it usually meets the face at many different sites. The work of adhesion is the work to part them, or twice the metal's surface energy if that is less. The contact angle follows from it by the Young–Dupré equation.", "method": "r²SCAN+rVV10 with PAW at 450 eV, in the DFT code. The learned potential PET-MAD searched for the face's reconstruction and the film's placing, and DFT relaxed the lowest that it found, with the ceramic's lower half held and the film's outer layers rigid. There is no dipole correction. Each material's crystal and surface energy, and an insulator's band edges, were calculated once beforehand, and aren't among this design's timed runs.", "check_against_measurements": {"summary": "This method failed its check. On 45 pairs that would react, changes in the work of adhesion were 1.3 J/m² from those of liquid drops, mostly read at second hand, where 0.45 was allowed and predicting none gives 0.94. Under half of the large changes had the right sign. The drops' works were divided by 0.78, for temperature. A real drop lies on the products of its reaction, while this film lies on the unreacted crystal. The angle was not scored, and the height and any barrier are unchecked.", "properties": {}}, "warnings": ["The pair was screened for reactions by a potential with no spin, which can miss this metal's."], "work_of_adhesion_J_per_m2": 4.12, "work_to_part_J_per_m2": 4.12, "work_to_part_before_sides_relax_J_per_m2": 4.64, "work_to_part_by_PET_MAD_J_per_m2": 4.24, "given_back_as_sides_relax_J_per_m2": {"film": 0.35, "ceramic": 0.16}, "contact_angle_degrees": 48, "metal_surface_energy_J_per_m2": 2.47, "ceramic_surface_energy_mean_of_both_faces_J_per_m2": 1.88, "first_layer_above_highest_ceramic_atom_angstrom": 1.85, "first_layer_to_nearest_ceramic_atom": {"Ni–Ti": {"least_angstrom": 2.28, "mean_angstrom": 2.9, "film_atoms": 14, "film_atoms_near_the_least": 4, "near_means_within_angstrom": 0.35}, "Ni–Si": {"least_angstrom": 2.16, "mean_angstrom": 2.44, "film_atoms": 14, "film_atoms_near_the_least": 12, "near_means_within_angstrom": 0.35}}, "in_the_top_angstrom_of_a_cell_of_the_bare_face": "2 Si and 1 Ti", "area_angstrom2": 71.1, "film_principal_strains": [0.0089, -0.0319], "angle_as_laid_between_film_shortest_in_plane_bond_and_face_shortest_repeat_degrees": 23.0, "k_mesh": [3, 3, 1], "crystals": ["TiSi₂ is indexed in Cmcm, with a = 3.521 Å, b = 13.469 Å, c = 3.562 Å, as DFT relaxed it. It started from the Materials Project's entry mp-1077503, which PET-MAD relaxed first."], "structure_relaxed_by_PET_MAD": {"cell_angstrom": [[-7.852, -3.407, 0.0], [5.179, -6.814, 0.0], [0.0, 0.0, 28.036]], "elements": ["Ti", "Ti", "Ti", "Si", "Si", "Si", "Si", "Si", "Si", "Ti", "Ti", "Ti", "Si", "Si", "Si", "Si", "Si", "Si", "Ti", "Ti", "Ti", "Si", "Si", "Si", "Si", "Si", "Si", "Ti", "Ti", "Ti", "Si", "Si", "Si", "Si", "Si", "Si", "Ti", "Ti", "Ti", "Si", "Si", "Si", "Si", "Si", "Si", "Ti", "Ti", "Ti", "Si", "Si", "Si", "Si", "Si", "Si", "Ni", "Ni", "Ni", "Ni", "Ni", "Ni", "Ni", "Ni", "Ni", "Ni", "Ni", "Ni", "Ni", "Ni", "Ni", "Ni", "Ni", "Ni", "Ni", "Ni", "Ni", "Ni", "Ni", "Ni", "Ni", "Ni", "Ni", "Ni", "Ni", "Ni", "Ni", "Ni", "Ni", "Ni", "Ni", "Ni", "Ni", "Ni", "Ni", "Ni", "Ni", "Ni", "Ni", "Ni", "Ni", "Ni", "Ni", "Ni", "Ni", "Ni", "Ni", "Ni", "Ni", "Ni", "Ni", "Ni"], "positions_angstrom": [[-3.101, -6.47, 5.693], [-2.21, -3.063, 5.693], [3.86, -6.47, 5.693], [0.155, -1.861, 5.5], [-1.626, -8.675, 5.5], [-0.735, -5.268, 5.5], [-4.594, -4.26, 5.622], [1.476, -7.667, 5.622], [2.367, -4.26, 5.622], [-6.545, -3.749, 7.372], [-0.475, -7.156, 7.372], [0.416, -3.749, 7.372], [-2.084, -4.915, 7.392], [-1.193, -1.508, 7.392], [-2.975, -8.322, 7.392], [-5.048, -5.961, 7.321], [-4.157, -2.554, 7.321], [1.913, -5.961, 7.321], [-3.123, -6.463, 9.174], [-2.233, -3.056, 9.174], [3.837, -6.463, 9.174], [0.318, -1.903, 9.174], [-1.464, -8.717, 9.174], [-0.573, -5.31, 9.174], [-4.599, -4.257, 9.174], [1.472, -7.664, 9.174], [2.362, -4.257, 9.174], [-6.512, -3.764, 10.931], [-0.439, -7.159, 10.95], [0.446, -3.755, 10.937], [-2.11, -4.894, 10.93], [-1.24, -1.492, 10.926], [-2.999, -8.315, 10.925], [-5.048, -5.978, 10.945], [-4.14, -2.554, 10.945], [1.921, -5.954, 10.957], [-3.102, -6.473, 12.627], [-2.206, -3.049, 12.656], [3.864, -6.436, 12.644], [0.214, -1.87, 12.746], [-1.518, -8.721, 12.748], [-0.65, -5.261, 12.775], [-4.606, -4.273, 12.718], [1.479, -7.668, 12.746], [2.362, -4.269, 12.791], [-6.527, -3.822, 14.48], [-0.428, -7.17, 14.438], [0.458, -3.686, 14.514], [-2.329, -4.957, 14.578], [-1.292, -1.22, 14.622], [-2.884, -8.143, 14.651], [-4.828, -5.998, 14.554], [-4.061, -2.672, 14.486], [2.009, -6.065, 14.616], [-2.952, -11.753, 16.529], [-4.795, -13.224, 15.699], [1.133, -11.207, 16.282], [-3.349, -9.342, 16.433], [-5.217, -10.768, 16.441], [-7.112, -12.163, 16.498], [-1.095, -10.22, 16.706], [-5.571, -8.229, 16.448], [-7.388, -9.714, 16.494], [-1.489, -7.843, 16.524], [-0.783, -12.654, 16.443], [-2.67, -14.128, 16.731], [-9.59, -8.837, 16.572], [-3.677, -6.83, 16.394], [-1.56, -11.579, 18.561], [-3.471, -12.99, 18.575], [-5.301, -14.451, 18.445], [-1.947, -9.111, 18.582], [-3.8, -10.581, 18.51], [-5.659, -12.048, 18.476], [0.351, -10.102, 18.542], [-4.153, -8.144, 18.486], [-6.009, -9.607, 18.521], [-7.9, -11.071, 18.521], [0.681, -12.509, 18.466], [-6.361, -7.17, 18.552], [-8.253, -8.666, 18.591], [-2.299, -6.686, 18.536], [-0.157, -11.413, 20.535], [-2.03, -12.873, 20.535], [-3.904, -14.334, 20.535], [-0.515, -8.98, 20.535], [-2.388, -10.44, 20.535], [-4.262, -11.9, 20.535], [-6.135, -13.36, 20.535], [-2.746, -8.006, 20.535], [-4.62, -9.466, 20.535], [-6.493, -10.927, 20.535], [-3.105, -5.573, 20.535], [-4.978, -7.033, 20.535], [-6.851, -8.493, 20.535], [-8.725, -9.953, 20.535], [-2.893, -11.738, 22.536], [-4.767, -13.198, 22.536], [1.212, -11.251, 22.536], [-3.252, -9.304, 22.536], [-5.125, -10.764, 22.536], [-6.998, -12.224, 22.536], [-1.02, -10.278, 22.536], [-5.483, -8.331, 22.536], [-7.356, -9.791, 22.536], [-1.378, -7.844, 22.536], [-0.662, -12.711, 22.536], [-2.535, -14.171, 22.536], [-9.588, -8.818, 22.536], [-3.61, -6.871, 22.536]]}, "structure_relaxed_by_DFT": {"cell_angstrom": [[-7.852, -3.407, 0.0], [5.179, -6.814, 0.0], [0.0, 0.0, 28.036]], "elements": ["Ti", "Ti", "Ti", "Si", "Si", "Si", "Si", "Si", "Si", "Ti", "Ti", "Ti", "Si", "Si", "Si", "Si", "Si", "Si", "Ti", "Ti", "Ti", "Si", "Si", "Si", "Si", "Si", "Si", "Ti", "Ti", "Ti", "Si", "Si", "Si", "Si", "Si", "Si", "Ti", "Ti", "Ti", "Si", "Si", "Si", "Si", "Si", "Si", "Ti", "Ti", "Ti", "Si", "Si", "Si", "Si", "Si", "Si", "Ni", "Ni", "Ni", "Ni", "Ni", "Ni", "Ni", "Ni", "Ni", "Ni", "Ni", "Ni", "Ni", "Ni", "Ni", "Ni", "Ni", "Ni", "Ni", "Ni", "Ni", "Ni", "Ni", "Ni", "Ni", "Ni", "Ni", "Ni", "Ni", "Ni", "Ni", "Ni", "Ni", "Ni", "Ni", "Ni", "Ni", "Ni", "Ni", "Ni", "Ni", "Ni", "Ni", "Ni", "Ni", "Ni", "Ni", "Ni", "Ni", "Ni", "Ni", "Ni", "Ni", "Ni", "Ni", "Ni"], "positions_angstrom": [[-3.101, -6.47, 5.693], [-2.21, -3.063, 5.693], [3.86, -6.47, 5.693], [0.155, -1.861, 5.5], [-1.626, -8.675, 5.5], [-0.735, -5.268, 5.5], [-4.594, -4.26, 5.622], [1.476, -7.667, 5.622], [2.367, -4.26, 5.622], [-6.545, -3.749, 7.372], [-0.475, -7.156, 7.372], [0.416, -3.749, 7.372], [-2.084, -4.915, 7.392], [-1.193, -1.508, 7.392], [-2.975, -8.322, 7.392], [-5.048, -5.961, 7.321], [-4.157, -2.554, 7.321], [1.913, -5.961, 7.321], [-3.123, -6.463, 9.174], [-2.233, -3.056, 9.174], [3.837, -6.463, 9.174], [0.318, -1.903, 9.174], [-1.464, -8.717, 9.174], [-0.573, -5.31, 9.174], [-4.599, -4.257, 9.174], [1.472, -7.664, 9.174], [2.362, -4.257, 9.174], [-6.527, -3.752, 10.95], [-0.455, -7.152, 10.968], [0.427, -3.744, 10.96], [-2.09, -4.9, 10.949], [-1.216, -1.49, 10.944], [-2.981, -8.317, 10.937], [-5.043, -5.976, 10.96], [-4.134, -2.556, 10.957], [1.924, -5.954, 10.975], [-3.109, -6.471, 12.668], [-2.208, -3.043, 12.703], [3.857, -6.428, 12.689], [0.222, -1.856, 12.776], [-1.507, -8.711, 12.761], [-0.638, -5.26, 12.802], [-4.61, -4.272, 12.762], [1.472, -7.662, 12.785], [2.361, -4.262, 12.827], [-6.541, -3.788, 14.487], [-0.464, -7.15, 14.456], [0.432, -3.671, 14.51], [-2.324, -4.938, 14.579], [-1.285, -1.238, 14.624], [-2.927, -8.186, 14.63], [-4.867, -5.988, 14.573], [-4.073, -2.655, 14.509], [1.982, -6.07, 14.623], [-2.939, -11.771, 16.559], [-4.803, -13.215, 15.75], [1.147, -11.225, 16.34], [-3.321, -9.357, 16.478], [-5.201, -10.762, 16.484], [-7.096, -12.185, 16.558], [-1.073, -10.25, 16.732], [-5.571, -8.259, 16.497], [-7.389, -9.757, 16.557], [-1.48, -7.869, 16.556], [-0.77, -12.685, 16.518], [-2.657, -14.164, 16.738], [-9.591, -8.855, 16.596], [-3.666, -6.844, 16.409], [-1.546, -11.58, 18.607], [-3.448, -13.014, 18.605], [-5.293, -14.469, 18.496], [-1.928, -9.136, 18.622], [-3.79, -10.601, 18.558], [-5.648, -12.072, 18.529], [0.356, -10.12, 18.595], [-4.136, -8.16, 18.533], [-5.991, -9.621, 18.569], [-7.892, -11.08, 18.573], [0.694, -12.537, 18.517], [-6.369, -7.187, 18.598], [-8.239, -8.674, 18.632], [-2.282, -6.703, 18.573], [-0.155, -11.424, 20.584], [-2.029, -12.884, 20.584], [-3.902, -14.344, 20.584], [-0.514, -8.991, 20.584], [-2.387, -10.451, 20.584], [-4.26, -11.911, 20.584], [-6.134, -13.371, 20.584], [-2.745, -8.017, 20.584], [-4.618, -9.477, 20.584], [-6.492, -10.937, 20.584], [-3.103, -5.584, 20.584], [-4.977, -7.044, 20.584], [-6.85, -8.504, 20.584], [-8.723, -9.964, 20.584], [-2.892, -11.749, 22.585], [-4.765, -13.209, 22.585], [1.213, -11.262, 22.585], [-3.25, -9.315, 22.585], [-5.124, -10.775, 22.585], [-6.997, -12.235, 22.585], [-1.019, -10.288, 22.585], [-5.482, -8.342, 22.585], [-7.355, -9.802, 22.585], [-1.377, -7.855, 22.585], [-0.66, -12.722, 22.585], [-2.534, -14.182, 22.585], [-9.587, -8.828, 22.585], [-3.608, -6.882, 22.585]]}, "notes_on_the_results": {"warnings": ["The ceramic itself would cleave for less than the work of adhesion, at 3.76 J/m².", "By PET-MAD's energies of known phases, these two would react, by 0.50 eV an atom. This is their contact before any new phase has grown."]}, "run_times": ["search of a film's placings with PET-MAD (110 atoms): 67 s on 16 vCPUs (Intel Xeon).", "r²SCAN+rVV10 relaxation of a slab (110 atoms): 499 s on 60 vCPUs (Intel Xeon).", "r²SCAN+rVV10 relaxation of a slab, 4 runs (54 to 56 atoms): 73 to 3,291 s each on 16 vCPUs (AMD EPYC, Intel Xeon)."]}